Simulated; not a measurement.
{"formula": "Pt7In3", "space_group": "C2/m", "property": "optical response and colour of a metal", "method": {"name": "r²SCAN", "program": "dft", "known_error": "In our tests on 21 metals, its reflectance near 633 nm missed the measured one by 4 percentage points in the median, but by 19 to 28 in copper, TiN and AuAl₂, and in an earlier test by 38 in VN."}, "notes": ["The spectrum is that of independent particles, without local fields or spin–orbit coupling. The free electrons' damping isn't calculated, but taken as 0.1 eV. The transitions between bands are smeared by 0.1 eV, and their lifetimes, which would smooth peaks and dips, are left out.", "A reflectance is a flat surface's at normal incidence, and the colour is that of its mirror reflection in daylight. They and ε are means over polarisations. The film is free-standing and has that mean ε, and the sunlight is AM1.5G. The sphere is far smaller than the wavelength, and a value for a range is a mean over photon energy.", "The lowest plasmon is taken as the first energy at which ε₁ rises through zero with an ε₂ under 2, or under 5 if that zero is sharp. The strongest peak of energy loss can lie far higher. Over 8 eV ε₁ often grazes zero, so the plasmon can be many eV wide, and another zero could have counted. Its energy hasn't been tested against measurement."], "caution": "The crystal's structure or ground state is in some doubt; see the notes after the results.", "values": {"unscreened_plasma_energy_of_free_electrons_eV": 3.68, "least_unscreened_plasma_energy_over_polarisations_eV": 2.88, "polarisation_of_plasmon_and_onset": "in the direction in which the crystal conducts best", "lowest_plasmon_eV": 20.33, "interband_onset_eV": null, "reflectance_percent": {"450 nm": 58, "550 nm": 61, "633 nm": 62, "650 nm": 62}, "permittivity_at_633_nm": {"ε1": -3.1, "ε2": 30}, "interband_ε2": {"0.5 eV": 67, "0.75 eV": 40, "1 eV": 33, "1.25 eV": 33, "1.5 eV": 32, "2 eV": 28, "3 eV": 12, "5 eV": 6.8}, "plasmonic_quality_−ε1/ε2_at_633_nm": 0.1, "colour_CIELAB": {"L*": 82, "a*": 0, "b*": 3, "C*": 3}, "sunlight_absorbed_by_an_opaque_piece_percent": 39, "daylight_through_a_10_nm_film_percent": 18, "width_of_hyperbolic_range_eV": 0.0, "absorption_of_a_small_sphere_in_water_um2_per_um3": {"400 to 700 nm": 15, "700 to 1350 nm": 4.0}, "mean_interband_ε2_from_800_to_2500_nm": 38}, "structure": {"cell": {"a": 14.574, "b": 4.07, "c": 5.725, "beta": 103.7}, "sites": [["Pt", "2a", 0, 0, 0], ["Pt", "4i", 0.201, 0, 0.6107], ["Pt", "4i", 0.3953, 0, 0.1828], ["Pt", "4i", 0.4025, 0, 0.6876], ["In", "2c", 0, 0, 0.5], ["In", "4i", 0.1945, 0, 0.1214]], "relaxed_in": "r²SCAN", "starting_structure": "a calculated one, made by putting other elements into a structure from the Materials Project or the Crystallography Open Database and relaxing it with the learned potential PET-OMat"}, "ground_state": {"method": "r²SCAN", "program": "dft", "energy_above_hull_meV_per_atom": 38, "magnetic_order": "none"}, "notes_on_the_results": {"notes": ["The free electrons' plasma energy is 3.68 eV (4.5 nearly perpendicular to the bc plane, 3.4 along b and 2.9 at 7° from c). The plasmon is given for light polarised in the direction in which the crystal conducts best. That polarisation's ε₁ first rises through zero at 4.38 eV, but with an ε₂ of 7.2 that is too damped to count as a plasmon. The lowest zero that is sharp, or has little loss, is the plasmon at 20.33 eV.", "For light polarised in the direction in which the crystal conducts best, the ε₂ of the transitions between bands is already over 1 at 0.3 eV, the lowest energy that is looked at, so no onset is given. A clear window, in which it stays under 1 just above the plasmon, is looked for only where the plasmon lies under 5 eV.", "At 633 nm, by axis, ε is −6.4 + 24i at 29° from a, −3.5 + 30i along b and 0.62 + 35i at 16° from c.", "The absorption of a small sphere of it in water has no strong, clear peak between 0.5 and 5 eV, but rises to 55 μm² per μm³ by 5 eV. The sphere's plasmon needs ε₁ near −3.5 and a small ε₂.", "From 0.54 eV to 1.97 eV, ε₁ is negative for one polarisation and positive for another, and that is the widest of several such stretches. But to count as hyperbolic it has to be larger in size than ε₂ in both, and no such range is 0.05 eV wide. Within that stretch it comes nearest at 0.95 eV, where ε is −13 + 35i at 26° from a and 11 + 31i at 12° from c.", "The remaining notes are on the crystal's structure and ground state.", "Learned potentials relaxed some other structures of this formula and put them higher, and DFT didn't calculate them, so one may still be lower."]}, "run_times": {"this_property": ["r²SCAN single point with independent-particle optics (10 atoms, 405 k-points, 169 bands, k·p interpolation between the k-points): 82 s on 16 vCPUs (AMD EPYC)."]}}